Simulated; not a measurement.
{"property": "capture of carriers at a defect's level", "host": "α-Al₂O₃", "formula": "Al2O3", "space_group": "R-3c", "defect": "F on a site of O next to Y on a site of Al", "symbol": "F_O–Y_Al", "level": "(+1/0)", "method": "Every value is calculated by DFT, and not measured, in our plane-wave PAW DFT code. Each is under its method's name: the screened hybrid HSE06; DD-r²SCAN, which is r²SCAN with a share of 1/ε∞ = 0.322 of unscreened exact exchange; the middle-range hybrid HISS; or plain r²SCAN, whose gap is too narrow. The cell has 190 sites, on r²SCAN's lattice, with one mean-value k-point and smooth cutoffs centred on 510 eV (HSE06 and HISS) and 570 eV (DD-r²SCAN and r²SCAN). Each charge's start came from a search of many sites, shapes and spins in r²SCAN and HSE06, on an earlier build. HSE06 relaxed those starts. To find two states that a downhill path joins, one charge's structure is then given the other charge and relaxed. Each method relaxed both states at those spins, and followed each along the line through the minima, with closed shells kept unpolarised. Lower electronic states were searched for at both minima's structures, and not at the other points. The points take a looser SCF tolerance than the default, which moved a test's energy by under 0.2 meV. Where the carrier leaves its orbital on the defect, the difference of the two curves is extended as a straight line. Levels have Kumagai and Oba's correction (Phys. Rev. B 89, 195205), and count from that method's own band edges. The ions beyond the cell are added, as a second vibration that a point charge displaces, to the relaxation energies, Huang–Rhys factors, light, barriers and cross-sections. Cross-sections follow Alkauskas, Yan and Van de Walle (Phys. Rev. B 90, 075202), on each method's anharmonic curves. All take HSE06's electron–phonon coupling with the bands within 26 meV of the edge, uncorrected for the cell's charge, and a point charge's Sommerfeld factor at HSE06's harmonic mean mass. That analysis is by our own code. There is no spin–orbit coupling, dispersion term, vibrational entropy or narrowing of the gap by vibrations.", "lab_check": {"result": "This kind missed most of the marks that were set before it was compared with measurements. Only its levels passed. The figures are HSE06's, mostly for Si, Ge and GaN, and no gate oxide or silicon nitride was checked.", "levels": "Passed in HSE06 and DD-r²SCAN, and missed in the other two. 55 of 57 were found, and missed by 0.13 eV on average (10% of the gap), and by up to 0.67. DD-r²SCAN's missed by 0.13, HISS's by 0.18 and r²SCAN's by 0.28. Differences within a host missed by 0.14 eV, which is 90% of their mean size, though those over 0.2 eV had the right sign in 93% of pairs. The only three in oxides (Ga₂O₃ and ZnO) were all about 0.4 eV too shallow (34 to 71% of their depth). HSE06's gaps of GaN and AlN are 8% too narrow, and the other hybrids' 5 to 16% too wide. Oxides' gaps may be further off.", "relaxation_energies": "Missed. 20 were too large by 0.17 eV on average (53% of the measured mean), as an offset and not a factor, and the other hybrids' were larger still. In GaN about 0.07 eV of that comes from how the measured ones are defined. Changes within a host were good to 28%, and those over 0.1 eV had the right sign in 96% of pairs. Ten phonon energies were 37% too low, largely as they leave out the ions beyond the cell.", "light": "Missed. All 16 energies were too low, by 0.45 eV on average (17%; DD-r²SCAN's missed by 12% and HISS's by 11%) and by up to 1.3 in ZnO, though changes over 0.2 eV within a host all had the right sign. Ten widths in GaN were within 11% on average, but their order was unreliable.", "cross_sections": "Missed badly. 30 of 44 got a value. The 16 that release under three times their relaxation energy were off by a median factor of 10, and by up to 10⁵. The other 14 were off by a median factor of about 6,000, and by up to 10¹⁰ or more, nearly all too low, as were all 7 at attractive centres.", "barriers": "Missed. The cross-sections' own had a value for only 11, which missed by 0.02 eV on average, or as much as their size. Of the 16 classical barriers on the curves, 8 were under 0.1 eV, and the rest were 0.12 to 2.3 eV. So a high barrier or a small cross-section here doesn't show that the real capture is slow."}, "known_error": "A random sample, of 69 levels of 25 defects, was repeated in HSE06 in a cell about twice as large, at one k-point. In gaps over 2 eV the levels moved by 0.3% of the gap on average, the relaxation energies by 1.5% of their mean and the barriers by 5% of theirs. In narrower gaps those were 1.3%, 7% and 27%, the last mostly in a few cases. Cross-sections typically moved under twofold, but at worst by over 10⁵ (in Ge). By the later, fuller set of those repeats, about one in nine distances between the minima, and one in seven Huang–Rhys factors, moved by 10% or more. Searching 26 crossings in all coordinates changed their barriers by about 20% of their mean, and lowered 5 by over 0.1 eV. In a small cell, VASP's HSE06 repeated 172 sums of the two relaxation energies to 0.3% of their mean in the wider gaps, and to 0.5% in the narrower. In one more it ended in another electronic state, and was 55% higher. A barrier that rests on an extended curve is rough. Searching 61 defects again, with three times the random moves, found a lower state at 7 of their 183 stable charges (4%).", "definitions": "Q is the mass-weighted distance along the straight line from the higher charge's minimum (x = 0) to the lower's (x = 1). A charge's relaxation energy is its energy at the other's structure above its own minimum. Its phonon energy is from the cell's curvature along Q about that minimum, and its Huang–Rhys factor counts the phonons in its relaxation. A barrier on the curves is the least classical energy at which the two states meet, with the carrier at its band's edge. Tunnelling or a crossing off the line can make a real activation energy far lower, and a repulsive centre's field adds to it. Marcus's is (released − λ)²/4λ, for the mean relaxation energy λ, where the two are within twofold. A capture is inverted if it releases more than the final charge's relaxation energy. Light's energies are vertical ones, between the level and that band's edge. They're given where they lie in the gap and both charges keep the carrier on the defect, and don't show that it glows. A width is at half height, for a Gaussian. It takes one vibration along the line for all those in the cell, and so is narrower than they would give wherever soft and stiff ones both take part. A cross-section is for direct capture by many phonons alone, into one final structure, and is the coefficient over √(3kT/m), with the density-of-states mass. It leaves out capture through excited or hydrogen-like states, other vibrations, Auger capture and light, so a real one can be far larger. The carrier is taken to be in its band, though many oxides trap holes by themselves. A host's atom between the sites, with an empty site beside it, has sometimes just swung aside by about 1 Å, with its bonds whole. A small v is a vacancy.", "notes_with_values_in_HSE06_unless_they_name_another_method": ["Some of these results are doubtful; see the notes after them."], "band_gap_eV": {"HSE06": 8.11, "DD-r²SCAN": 10.15, "HISS": 9.45, "r²SCAN": 7.15}, "level_above_valence_band_eV": {"HSE06": 7.17, "DD-r²SCAN": 8.23, "HISS": 7.91, "r²SCAN": 6.34}, "distance_between_the_minima_u½Å": {"HSE06": 3.6, "DD-r²SCAN": 3.64, "HISS": 3.64, "r²SCAN": 3.69}, "longest_move_of_an_atom_Å": {"HSE06": 0.41, "DD-r²SCAN": 0.41, "HISS": 0.41, "r²SCAN": 0.41}, "part_of_each_relaxation_energy_from_ions_beyond_the_cell_eV": 0.39, "states": [{"charge": 1, "net_spin_μB": 0, "structure_in_HSE06": "One F lies 0.36 Å from a 4-fold site of O, with 3 Al at 1.84 to 2.18 Å, 1 Y at 2.11 Å and 1 O at 2.34 Å. One Y lies on a 6-fold site of Al, with 6 O at 2.04 to 3.06 Å and 1 F at 2.11 Å. Those two atoms are 2.11 Å apart.", "relaxation_energy_eV": {"HSE06": 2.06, "DD-r²SCAN": 2.18, "HISS": 2.19, "r²SCAN": 2.03}, "phonon_energy_meV": {"HSE06": 34, "DD-r²SCAN": 35, "HISS": 35, "r²SCAN": 34}, "Huang_Rhys_factor": {"HSE06": 52.0, "DD-r²SCAN": 54.0, "HISS": 54.0, "r²SCAN": 53.0}}, {"charge": 0, "net_spin_μB": 1, "structure_in_HSE06": "One F lies 0.55 Å from a 4-fold site of O, with 2 Al at 1.71 to 1.87 Å and 1 Y at 2.12 Å. One Y lies on a 6-fold site of Al, with 6 O at 2.08 to 2.97 Å and 1 F at 2.12 Å. Those two atoms are 2.12 Å apart.", "relaxation_is_a_rough_one_from_an_extended_curve_in": "HSE06 and r²SCAN", "relaxation_energy_eV": {"HSE06": 2.03, "DD-r²SCAN": 1.88, "HISS": 1.81, "r²SCAN": 2.0}, "phonon_energy_meV": {"HSE06": 37, "DD-r²SCAN": 38, "HISS": 38, "r²SCAN": 36}, "Huang_Rhys_factor": {"HSE06": 48.0, "DD-r²SCAN": 43.0, "HISS": 41.0, "r²SCAN": 48.0}}], "electron_capture": {"reaction": "F_O–Y_Al(+1) + e⁻ → F_O–Y_Al(0)", "centre": "attractive", "energy_released_eV": {"HSE06": 0.95, "DD-r²SCAN": 1.92, "HISS": 1.53, "r²SCAN": 0.81}, "barrier_rests_on_an_extended_curve_in": "HSE06, DD-r²SCAN and r²SCAN", "barrier_on_the_curves_eV": {"DD-r²SCAN": 0.0, "HISS": 0.02}, "Marcus's_barrier_eV": {"HSE06": 0.15, "DD-r²SCAN": 0.0, "HISS": 0.03, "r²SCAN": 0.18}, "absorbed_light_that_frees_the_carrier_eV": {"HSE06": 3.0, "DD-r²SCAN": 4.09, "HISS": 3.72, "r²SCAN": 2.84}, "doubts_on_the_cross_section": "An attractive centre often captures much faster through its hydrogen-like states. A value over 1.1e-13 cm² passes what s-wave scattering allows at 300 K, so it only shows that the capture is very fast.", "direct_multiphonon_cross_section_at_300_K_cm²": {"HSE06": 2.1e-15, "DD-r²SCAN": 5.3e-13, "HISS": 4e-13, "r²SCAN": 6.1e-16}, "its_range_among_the_hybrids_in_decades": 2.4, "in_HSE06": {"coupling_eV_per_u½Å": 0.065, "coupling_taken_at": "F_O–Y_Al(0)", "Sommerfeld_factor_at_300_K": 10.0, "coefficient_at_300_K_cm³_per_s": 3.9e-08, "cross_section_cm²": {"150 K": 5.2e-16, "450 K": 4.5e-15}, "its_activation_energy_near_300_K_eV": 0.05}}, "hole_capture": {"reaction": "F_O–Y_Al(0) + h⁺ → F_O–Y_Al(+1)", "centre": "neutral", "energy_released_eV": {"HSE06": 7.17, "DD-r²SCAN": 8.23, "HISS": 7.91, "r²SCAN": 6.34}, "barrier_on_the_curves_eV": {"HSE06": "over 2.5", "DD-r²SCAN": "over 2.5", "HISS": "over 2.5", "r²SCAN": "over 2.5"}, "Marcus's_barrier_eV": {"HSE06": "over 2.5", "DD-r²SCAN": "over 2.5", "HISS": "over 2.5", "r²SCAN": 2.32}, "emitted_light_eV": {"HSE06": 5.11, "DD-r²SCAN": 6.05, "HISS": 5.72, "r²SCAN": 4.31}, "its_width_at_0_K_eV": {"HSE06": 0.7, "DD-r²SCAN": 0.72, "HISS": 0.72, "r²SCAN": 0.69}, "absorbed_light_that_frees_the_carrier_eV": {"DD-r²SCAN": 10.11}, "doubts_on_the_cross_section": "In HSE06 the capture releases over three times its relaxation energy, where one vibration gives far too little, and other routes usually take over.", "direct_multiphonon_cross_section_at_300_K_cm²": {"HSE06": "under 1e-24", "DD-r²SCAN": "under 1e-24", "HISS": "under 1e-24", "r²SCAN": "under 1e-24"}, "in_HSE06": {"coupling_eV_per_u½Å": 0.036, "coupling_taken_at": "F_O–Y_Al(0)", "Sommerfeld_factor_at_300_K": 1.0}}, "agreement_between_methods": {"the_level_lies": {"in the gap's upper half": "HSE06, DD-r²SCAN, HISS and r²SCAN"}, "the_lower_barrier_on_the_curves_is": {"the electron's": "HSE06, DD-r²SCAN, HISS and r²SCAN"}, "the_electron's_capture_is": {"not inverted": "HSE06, HISS and r²SCAN", "inverted": "DD-r²SCAN"}, "the_hole's_capture_is": {"inverted": "HSE06, DD-r²SCAN, HISS and r²SCAN"}, "range_of_λ_among_the_hybrids_as_percent_of_its_mean": 2}, "atoms_in_HSE06": {"orbital_that_takes_the_carrier": "By Löwdin's projections at x = 0.5 and one k-point, which can make like atoms differ, it has 54% on Y1 (mostly d) and 17% on Al3 (mostly p), and 2% on the half of the atoms that is furthest from the defect.", "bonds_and_near_distances_that_change_most_Å_from_+1_to_0": ["F1–Al3 2.180 → 2.540", "Y1–Al3 3.05 → 2.73", "O7–Y1 3.143 → 3.421", "O8–Y1 3.100 → 3.339", "O9–Y1 3.112 → 3.296", "Al2–F1 2.031 → 1.867", "Al1–F1 1.845 → 1.715"], "columns": "atom | place at x = 0, in Å from the defect's middle | move to x = 1, in Å | moments at x = 0 and 1, in μB | Bader charges likewise", "nearest_atoms": ["F1 | -0.49 -0.88 0.30 | 0.13 0.02 0.39 | 0.00 0.08 | -0.92 -0.94", "Y1 | 0.49 0.88 -0.30 | -0.17 -0.08 -0.14 | 0.00 0.36 | 2.23 1.93", "Al1 | 0.58 -2.08 1.21 | 0.06 -0.05 0.06 | 0.00 0.01 | 2.59 2.59", "Al2 | -1.98 -0.58 1.65 | 0.05 -0.02 0.01 | 0.00 0.01 | 2.59 2.59", "O1 | -0.40 2.62 0.29 | 0.01 -0.01 0.01 | 0.00 0.01 | -1.64 -1.66", "O2 | 2.45 0.73 0.29 | -0.10 -0.05 0.02 | 0.00 0.01 | -1.65 -1.68", "Al3 | -2.04 -0.56 -1.20 | 0.10 0.06 -0.07 | 0.00 0.24 | 2.58 2.25", "O3 | 1.20 2.19 -1.96 | -0.01 0.01 -0.05 | 0.00 0.01 | -1.66 -1.68", "O4 | 1.28 -0.45 -1.96 | 0.01 -0.01 -0.05 | 0.00 0.01 | -1.67 -1.68", "O5 | -1.05 0.78 -1.97 | -0.03 0.10 -0.20 | 0.00 0.07 | -1.67 -1.70", "O6 | -2.65 -1.79 0.25 | 0.04 0.01 0.03 | 0.00 0.01 | -1.72 -1.72", "O7 | 1.22 -0.64 2.35 | 0.06 -0.06 0.13 | 0.00 0.00 | -1.72 -1.72", "O8 | 1.39 2.20 2.36 | 0.01 0.00 0.03 | 0.00 0.00 | -1.72 -1.73", "O9 | 1.94 3.58 0.25 | 0.00 0.00 0.00 | 0.00 0.00 | -1.72 -1.73"]}, "curves_in_HSE06": {"columns": "x | Q in u½Å | the cell's energy in eV above its own minimum, of F_O–Y_Al(+1) | of F_O–Y_Al(0). Brackets mark a point that the curve leaves out, as one charge's electrons are changing their state there or before it, and a dash one that wasn't obtained.", "points": ["-1.09 | -3.91 | 2.625 | (3.610)", "-0.82 | -2.96 | 1.421 | (2.429)", "-0.56 | -2.00 | 0.619 | (1.643)", "-0.28 | -1.02 | 0.154 | (1.184)", "0.00 | 0.00 | 0.000 | (1.016)", "0.25 | 0.90 | 0.110 | (0.844)", "0.50 | 1.80 | 0.429 | 0.446", "0.75 | 2.70 | 0.947 | 0.123", "1.00 | 3.60 | 1.661 | 0.000", "1.27 | 4.58 | 2.669 | 0.163", "1.52 | 5.46 | 3.797 | 0.611", "1.78 | 6.39 | 5.215 | 1.407", "2.05 | 7.36 | 6.963 | 2.605"]}, "host_crystal": {"primitive_cell_Å": ["-4.7596 0.0000 0.0000", "2.3798 -4.1219 0.0000", "-2.3798 1.3740 4.3321"], "supercell_matrix": [[-2, -3, -1], [0, 2, -1], [3, 0, -1]], "nearest_image_Å": 12.7, "means_over_directions_in_r²SCAN": {"optical_permittivity": 3.1, "static_permittivity": 10.1, "mean_longitudinal_optical_phonon_meV": 108}, "masses_of_one_band_and_valley_in_HSE06": {"electron": {"density_of_states": 0.38, "harmonic_mean": 0.38}, "hole": {"density_of_states": 2.1, "harmonic_mean": 0.9}}}, "notes_on_the_results": {"notes_with_values_in_HSE06_unless_they_name_another_method": ["This F_O–Y_Al(+1) lies 0.16 eV above the lowest that was found at that charge, and so is metastable. The level between the two charges' lowest states is at 7.33 eV from the valence band's edge.", "F_O–Y_Al(0) is never the lowest charge (a negative U), by at least 0.34 eV: +1 and -1 are equal at 6.99 eV from the valence band's edge.", "In DD-r²SCAN the carrier changes its orbital on the defect between the minima. The curves keep to one orbital, so barriers beyond that change are less sure."]}, "run_times": ["HSE06 relaxation and search for lower electronic states in our DFT code, 4 runs (190 atoms): 19 to 31 s each on one H100.", "HSE06 in our DFT code: both charges' relaxations, the points of both curves, and the searches for lower electronic states (190 atoms): 165 s on one H100.", "HSE06 relaxation of the perfect supercell, and band edges in the primitive cell, in our DFT code (190 atoms): 22 s on one H200.", "HSE06 electron–phonon couplings with the band edges in our DFT code (190 atoms): 81 s on one H100.", "DD-r²SCAN in our DFT code: both charges' relaxations, the points of both curves, and the searches for lower electronic states (190 atoms): 242 s on one H100.", "DD-r²SCAN relaxation of the perfect supercell, and band edges in the primitive cell, in our DFT code (190 atoms): 15 s on one H100.", "HISS in our DFT code: both charges' relaxations, the points of both curves, and the searches for lower electronic states (190 atoms): 328 s on one H100.", "HISS relaxation of the perfect supercell, and band edges in the primitive cell, in our DFT code (190 atoms): 28 s on one H200.", "r²SCAN in our DFT code: both charges' relaxations, the points of both curves, and the searches for lower electronic states (190 atoms): 763 s on 32 vCPUs (Intel Xeon Platinum 8488C).", "r²SCAN relaxation of the perfect supercell, and band edges in the primitive cell, in our DFT code (190 atoms): 20 s on 32 vCPUs (Intel Xeon)."]}